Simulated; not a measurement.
{"material": "amorphous Zr₀.₆Si₀.₄O₂ on GaN", "family": "amorphous insulators on GaN and silicon carbide", "design": {"channel": "GaN", "host": "Zr", "guest": "Si", "share": 0.4, "nitrogen": 0}, "what": "one periodic stack of amorphous Zr₀.₆Si₀.₄O₂ and GaN(0001), with two interfaces", "formula": "Ga120Zr22H18N120O83Si15", "method": "Quenched from the melt with the learned potential PET-MAD, and partly relaxed in r²SCAN with the channel's inner planes held. The barriers use this stack's line-up, HSE06 edges for the channel, and dielectric-dependent PBE0 edges for the vibrating glass. The channel is two mirrored halves, whose backs are capped with hydrogen and face each other across a gap.", "check_against_measurements": {"summary": "Barriers for holes were compared with 18 photoemission values from three groups, mostly of simple oxides on GaN. A change of insulator within one group's values was 0.63 eV off, against 1.03 eV for predicting no change, but among the metal oxides alone it was hardly better than predicting no change. Barriers for electrons failed the same check (1.6 eV off, no better than no change), and oxynitrides, the interface's own dipole and the other properties are unchecked.", "properties": {"barrier for holes": {"bar": "missed, with an error in a change of 0.63 eV, where 0.5 was allowed and predicting no change gives 1.03", "least_change_taken_as_resolved": "0.65 eV"}}, "failed": {"barrier for electrons": "an error in a change of 1.63 eV, against a bar of 0.50 and 1.60 for predicting no change"}}, "caveats": ["The hybrid's gaps of these glasses can miss those of real films by about 2 eV either way. Silica's is 9.9 eV against a measured 8.9 (Afanas'ev and Stesmans, 2000), and MgO's barriers on GaN are 2.3 eV for holes and 0.1 for electrons, against a measured 1.2 and 2.8 (Supardan and colleagues, 2019)."], "caution": "Some of these results are doubtful; see the notes after them.", "against_photoemission": "This very pair wasn't compared. In the check's ZrO₂ on GaN, the insulator's conduction edge over the channel's valence edge is 0.32 eV below one group's measured value, and the barrier for holes is 0.75 eV above one group's measured value. This design may miss by another amount.", "quench_ps": 13.8, "barriers_ev": {"electrons": 2.232, "holes": 1.339}, "r2scan_gap_at_one_k_point_ev": 2.374, "largest_force_left_ev_angstrom": 0.406, "structure_from_learned_potential": {"lattice_angstrom": [[9.567, 5.524, 0.0], [-9.567, 5.524, 0.0], [0.0, 0.0, 46.853]], "sites_fractional": [["Ga", 0.9985, 0.4987, 0.5964], ["Ga", 0.1659, 0.8306, 0.5977], ["Ga", 0.9964, 0.9947, 0.5966], ["Ga", 0.1633, 0.3266, 0.5976], ["Ga", 0.3251, 0.6643, 0.6017], ["Ga", 0.3331, 0.1669, 0.5964], ["Ga", 0.496, 0.498, 0.6017], ["Ga", 0.6648, 0.8312, 0.5998], ["Ga", 0.4994, 0.0015, 0.599], ["Ga", 0.6637, 0.3339, 0.5982], ["Ga", 0.835, 0.6659, 0.5998], ["Ga", 0.8332, 0.1667, 0.5998], ["N", 0.1656, 0.6633, 0.584], ["N", 0.334, 0.0007, 0.5847], ["N", 0.1653, 0.1644, 0.5838], ["N", 0.3288, 0.499, 0.5868], ["N", 0.4939, 0.8295, 0.5869], ["N", 0.4971, 0.3358, 0.5848], ["N", 0.6643, 0.6635, 0.587], ["N", 0.8306, 0.9989, 0.5852], ["N", 0.6674, 0.1672, 0.5852], ["N", 0.8304, 0.4988, 0.5848], ["N", 0.9996, 0.8302, 0.5843], ["N", 0.9991, 0.3285, 0.5849], ["Ga", 0.1675, 0.6662, 0.5431], ["Ga", 0.3338, 0.9999, 0.5432], ["Ga", 0.1666, 0.1666, 0.5426], ["Ga", 0.3332, 0.5006, 0.5444], ["Ga", 0.4986, 0.8323, 0.5444], ["Ga", 0.4999, 0.3345, 0.5434], ["Ga", 0.6663, 0.6659, 0.5445], ["Ga", 0.8325, 0.0001, 0.5436], ["Ga", 0.667, 0.1668, 0.5436], ["Ga", 0.8327, 0.5002, 0.5434], ["Ga", 0.9999, 0.8323, 0.5431], ["Ga", 0.9996, 0.332, 0.5432], ["N", 0.0, 0.5, 0.5298], ["N", 0.1667, 0.8333, 0.5298], ["N", 0.0, 0.0, 0.5298], ["N", 0.1667, 0.3333, 0.5298], ["N", 0.3333, 0.6667, 0.5298], ["N", 0.3333, 0.1667, 0.5298], ["N", 0.5, 0.5, 0.5298], ["N", 0.6667, 0.8333, 0.5298], ["N", 0.5, 0.0, 0.5298], ["N", 0.6667, 0.3333, 0.5298], ["N", 0.8333, 0.6667, 0.5298], ["N", 0.8333, 0.1667, 0.5298], ["Ga", 0.0, 0.5, 0.488], ["Ga", 0.1667, 0.8333, 0.488], ["Ga", 0.0, 0.0, 0.488], ["Ga", 0.1667, 0.3333, 0.488], ["Ga", 0.3333, 0.6667, 0.488], ["Ga", 0.3333, 0.1667, 0.488], ["Ga", 0.5, 0.5, 0.488], ["Ga", 0.6667, 0.8333, 0.488], ["Ga", 0.5, 0.0, 0.488], ["Ga", 0.6667, 0.3333, 0.488], ["Ga", 0.8333, 0.6667, 0.488], ["Ga", 0.8333, 0.1667, 0.488], ["N", 0.1667, 0.6667, 0.4743], ["N", 0.3333, 1.0, 0.4743], ["N", 0.1667, 0.1667, 0.4743], ["N", 0.3333, 0.5, 0.4743], ["N", 0.5, 0.8333, 0.4743], ["N", 0.5, 0.3333, 0.4743], ["N", 0.6667, 0.6667, 0.4743], ["N", 0.8333, 1.0, 0.4743], ["N", 0.6667, 0.1667, 0.4743], ["N", 0.8333, 0.5, 0.4743], ["N", 0.0, 0.8333, 0.4743], ["N", 1.0, 0.3333, 0.4743], ["Ga", 0.1667, 0.6667, 0.4325], ["Ga", 0.3333, 1.0, 0.4325], ["Ga", 0.1667, 0.1667, 0.4325], ["Ga", 0.3333, 0.5, 0.4325], ["Ga", 0.5, 0.8333, 0.4325], ["Ga", 0.5, 0.3333, 0.4325], ["Ga", 0.6667, 0.6667, 0.4325], ["Ga", 0.8333, 1.0, 0.4325], ["Ga", 0.6667, 0.1667, 0.4325], ["Ga", 0.8333, 0.5, 0.4325], ["Ga", 0.0, 0.8333, 0.4325], ["Ga", 1.0, 0.3333, 0.4325], ["N", 0.0, 0.5, 0.4189], ["N", 0.1667, 0.8333, 0.4189], ["N", 0.0, 0.0, 0.4189], ["N", 0.1667, 0.3333, 0.4189], ["N", 0.3333, 0.6667, 0.4189], ["N", 0.3333, 0.1667, 0.4189], ["N", 0.5, 0.5, 0.4189], ["N", 0.6667, 0.8333, 0.4189], ["N", 0.5, 0.0, 0.4189], ["N", 0.6667, 0.3333, 0.4189], ["N", 0.8333, 0.6667, 0.4189], ["N", 0.8333, 0.1667, 0.4189], ["Ga", 0.0, 0.5, 0.3771], ["Ga", 0.1667, 0.8333, 0.3771], ["Ga", 0.0, 0.0, 0.3771], ["Ga", 0.1667, 0.3333, 0.3771], ["Ga", 0.3333, 0.6667, 0.3771], ["Ga", 0.3333, 0.1667, 0.3771], ["Ga", 0.5, 0.5, 0.3771], ["Ga", 0.6667, 0.8333, 0.3771], ["Ga", 0.5, 0.0, 0.3771], ["Ga", 0.6667, 0.3333, 0.3771], ["Ga", 0.8333, 0.6667, 0.3771], ["Ga", 0.8333, 0.1667, 0.3771], ["N", 0.1667, 0.6667, 0.3635], ["N", 0.3333, 1.0, 0.3635], ["N", 0.1667, 0.1667, 0.3635], ["N", 0.3333, 0.5, 0.3635], ["N", 0.5, 0.8333, 0.3635], ["N", 0.5, 0.3333, 0.3635], ["N", 0.6667, 0.6667, 0.3635], ["N", 0.8333, 1.0, 0.3635], ["N", 0.6667, 0.1667, 0.3635], ["N", 0.8333, 0.5, 0.3635], ["N", 0.0, 0.8333, 0.3635], ["N", 1.0, 0.3333, 0.3635], ["H", 0.3333, 1.0, 0.3417], ["H", 0.1667, 0.1667, 0.3417], ["H", 0.3333, 0.5, 0.3417], ["H", 0.5, 0.8333, 0.3417], ["H", 0.6667, 0.6667, 0.3417], ["H", 0.6667, 0.1667, 0.3417], ["H", 0.8333, 0.5, 0.3417], ["H", 0.0, 0.8333, 0.3417], ["H", 1.0, 0.3333, 0.3417], ["Ga", 0.0054, 0.5011, 0.0003], ["Ga", 0.1694, 0.8343, 0.0014], ["Ga", 0.9985, 0.9968, 0.0019], ["Ga", 0.1636, 0.3285, 0.0015], ["Ga", 0.3377, 0.6622, 0.9955], ["Ga", 0.3331, 0.1686, 0.0011], ["Ga", 0.5023, 0.4981, 0.0], ["Ga", 0.67, 0.8405, 0.998], ["Ga", 0.5011, 0.0045, 0.9991], ["Ga", 0.6717, 0.3361, 0.0019], ["Ga", 0.8346, 0.6666, 0.0031], ["Ga", 0.8331, 0.1712, 0.9996], ["N", 0.1748, 0.6674, 0.0122], ["N", 0.3348, 0.0021, 0.0138], ["N", 0.1629, 0.1626, 0.0149], ["N", 0.3349, 0.4985, 0.013], ["N", 0.4985, 0.8333, 0.0112], ["N", 0.5048, 0.3344, 0.0145], ["N", 0.6677, 0.6708, 0.0125], ["N", 0.8338, 0.0035, 0.0134], ["N", 0.6667, 0.1677, 0.0143], ["N", 0.8379, 0.5022, 0.0148], ["N", 0.0004, 0.8315, 0.0156], ["N", 0.9978, 0.3339, 0.0147], ["Ga", 0.1686, 0.6665, 0.0547], ["Ga", 0.3342, 0.0007, 0.0554], ["Ga", 0.1661, 0.1662, 0.056], ["Ga", 0.3336, 0.5006, 0.0548], ["Ga", 0.4991, 0.8328, 0.054], ["Ga", 0.5008, 0.3336, 0.0558], ["Ga", 0.6663, 0.6677, 0.0551], ["Ga", 0.833, 0.0006, 0.0551], ["Ga", 0.6668, 0.1664, 0.0556], ["Ga", 0.8343, 0.4999, 0.0561], ["Ga", 0.0005, 0.8335, 0.0564], ["Ga", 0.9991, 0.333, 0.0557], ["N", 0.0, 0.5, 0.0691], ["N", 0.1667, 0.8333, 0.0691], ["N", 0.0, 0.0, 0.0691], ["N", 0.1667, 0.3333, 0.0691], ["N", 0.3333, 0.6667, 0.0691], ["N", 0.3333, 0.1667, 0.0691], ["N", 0.5, 0.5, 0.0691], ["N", 0.6667, 0.8333, 0.0691], ["N", 0.5, 0.0, 0.0691], ["N", 0.6667, 0.3333, 0.0691], ["N", 0.8333, 0.6667, 0.0691], ["N", 0.8333, 0.1667, 0.0691], ["Ga", 0.0, 0.5, 0.1109], ["Ga", 0.1667, 0.8333, 0.1109], ["Ga", 0.0, 0.0, 0.1109], ["Ga", 0.1667, 0.3333, 0.1109], ["Ga", 0.3333, 0.6667, 0.1109], ["Ga", 0.3333, 0.1667, 0.1109], ["Ga", 0.5, 0.5, 0.1109], ["Ga", 0.6667, 0.8333, 0.1109], ["Ga", 0.5, 0.0, 0.1109], ["Ga", 0.6667, 0.3333, 0.1109], ["Ga", 0.8333, 0.6667, 0.1109], ["Ga", 0.8333, 0.1667, 0.1109], ["N", 0.1667, 0.6667, 0.1245], ["N", 0.3333, 1.0, 0.1245], ["N", 0.1667, 0.1667, 0.1245], ["N", 0.3333, 0.5, 0.1245], ["N", 0.5, 0.8333, 0.1245], ["N", 0.5, 0.3333, 0.1245], ["N", 0.6667, 0.6667, 0.1245], ["N", 0.8333, 1.0, 0.1245], ["N", 0.6667, 0.1667, 0.1245], ["N", 0.8333, 0.5, 0.1245], ["N", 0.0, 0.8333, 0.1245], ["N", 1.0, 0.3333, 0.1245], ["Ga", 0.1667, 0.6667, 0.1663], ["Ga", 0.3333, 1.0, 0.1663], ["Ga", 0.1667, 0.1667, 0.1663], ["Ga", 0.3333, 0.5, 0.1663], ["Ga", 0.5, 0.8333, 0.1663], ["Ga", 0.5, 0.3333, 0.1663], ["Ga", 0.6667, 0.6667, 0.1663], ["Ga", 0.8333, 1.0, 0.1663], ["Ga", 0.6667, 0.1667, 0.1663], ["Ga", 0.8333, 0.5, 0.1663], ["Ga", 0.0, 0.8333, 0.1663], ["Ga", 1.0, 0.3333, 0.1663], ["N", 0.0, 0.5, 0.18], ["N", 0.1667, 0.8333, 0.18], ["N", 0.0, 0.0, 0.18], ["N", 0.1667, 0.3333, 0.18], ["N", 0.3333, 0.6667, 0.18], ["N", 0.3333, 0.1667, 0.18], ["N", 0.5, 0.5, 0.18], ["N", 0.6667, 0.8333, 0.18], ["N", 0.5, 0.0, 0.18], ["N", 0.6667, 0.3333, 0.18], ["N", 0.8333, 0.6667, 0.18], ["N", 0.8333, 0.1667, 0.18], ["Ga", 0.0, 0.5, 0.2217], ["Ga", 0.1667, 0.8333, 0.2217], ["Ga", 0.0, 0.0, 0.2217], ["Ga", 0.1667, 0.3333, 0.2217], ["Ga", 0.3333, 0.6667, 0.2217], ["Ga", 0.3333, 0.1667, 0.2217], ["Ga", 0.5, 0.5, 0.2217], ["Ga", 0.6667, 0.8333, 0.2217], ["Ga", 0.5, 0.0, 0.2217], ["Ga", 0.6667, 0.3333, 0.2217], ["Ga", 0.8333, 0.6667, 0.2217], ["Ga", 0.8333, 0.1667, 0.2217], ["N", 0.1667, 0.6667, 0.2354], ["N", 0.3333, 1.0, 0.2354], ["N", 0.1667, 0.1667, 0.2354], ["N", 0.3333, 0.5, 0.2354], ["N", 0.5, 0.8333, 0.2354], ["N", 0.5, 0.3333, 0.2354], ["N", 0.6667, 0.6667, 0.2354], ["N", 0.8333, 1.0, 0.2354], ["N", 0.6667, 0.1667, 0.2354], ["N", 0.8333, 0.5, 0.2354], ["N", 0.0, 0.8333, 0.2354], ["N", 1.0, 0.3333, 0.2354], ["H", 0.3333, 1.0, 0.2572], ["H", 0.1667, 0.1667, 0.2572], ["H", 0.3333, 0.5, 0.2572], ["H", 0.5, 0.8333, 0.2572], ["H", 0.6667, 0.6667, 0.2572], ["H", 0.6667, 0.1667, 0.2572], ["H", 0.8333, 0.5, 0.2572], ["H", 0.0, 0.8333, 0.2572], ["H", 1.0, 0.3333, 0.2572], ["Si", 0.1761, 0.2372, 0.8295], ["Zr", 0.2853, 0.7728, 0.8116], ["O", 0.8279, 0.4908, 0.9153], ["O", 0.0554, 0.8085, 0.6804], ["O", 0.4548, 0.487, 0.6402], ["O", 0.3224, 0.2138, 0.9648], ["O", 0.8691, 0.6611, 0.9614], ["O", 0.0732, 0.5981, 0.7721], ["O", 0.1247, 0.3258, 0.9641], ["O", 0.5121, 0.05, 0.7246], ["O", 0.7191, 0.3684, 0.9619], ["Zr", 0.54, 0.7302, 0.9274], ["O", 0.4668, 0.518, 0.7647], ["Zr", 0.0085, 0.4197, 0.7977], ["O", 0.6299, 0.3275, 0.6364], ["O", 0.6751, 0.8627, 0.9586], ["Zr", 0.5712, 0.9821, 0.8693], ["O", 0.8315, 0.1773, 0.6402], ["O", 0.1541, 0.0979, 0.6827], ["O", 0.5018, 0.2849, 0.9245], ["O", 0.1184, 0.7748, 0.8263], ["O", 1.0, 0.8217, 0.9174], ["Si", 0.1703, 0.9647, 0.6926], ["O", 0.6721, 0.8593, 0.638], ["O", 0.2588, 0.1133, 0.8939], ["Zr", 0.6795, 0.3055, 0.7227], ["O", 0.412, 0.8723, 0.842], ["Si", 0.8581, 0.5088, 0.949], ["O", 0.1898, 0.9582, 0.7269], ["O", 0.504, 0.1118, 0.8945], ["O", 0.7841, 0.8574, 0.9092], ["Zr", 0.0289, 0.8864, 0.8206], ["Zr", 0.4528, 0.5031, 0.8689], ["O", 0.2024, 0.8121, 0.6342], ["O", 0.8836, 0.3732, 0.7299], ["Zr", 0.3825, 0.0832, 0.7517], ["O", 0.4824, 0.2666, 0.7008], ["O", 0.3219, 0.3706, 0.9213], ["Si", 0.4293, 0.207, 0.8931], ["Zr", 0.1005, 0.4735, 0.8687], ["O", 0.9185, 0.6716, 0.7332], ["O", 0.7258, 0.092, 0.9087], ["O", 0.0958, 0.2844, 0.8065], ["O", 0.5574, 0.6458, 0.8387], ["O", 0.4965, 0.8383, 0.903], ["O", 0.0065, 0.9525, 0.8722], ["Si", 0.867, 0.5496, 0.882], ["O", 0.3026, 0.9089, 0.7767], ["O", 0.9975, 0.5137, 0.9606], ["O", 0.3307, 0.3803, 0.8275], ["O", 0.5161, 0.4879, 0.9611], ["Zr", 0.0897, 0.4918, 0.7268], ["O", 0.1655, 0.2859, 0.6408], ["Si", 0.1603, 0.1357, 0.6485], ["O", 0.1497, 0.421, 0.7612], ["Zr", 0.4374, 0.3873, 0.7291], ["Zr", 0.574, 0.7396, 0.7664], ["O", 0.9986, 0.48, 0.6345], ["O", 0.6593, 0.4894, 0.7263], ["O", 0.0848, 0.4162, 0.6864], ["Zr", 0.6701, 0.0017, 0.6604], ["O", 0.3841, 0.6755, 0.7897], ["O", 0.8066, 0.1632, 0.9605], ["O", 0.8771, 0.5287, 0.6805], ["Zr", 0.0917, 0.7755, 0.7542], ["O", 0.1458, 0.848, 0.9634], ["O", 0.7881, 0.7058, 0.6904], ["O", 0.0309, 0.1211, 0.9138], ["O", 0.5701, 0.2507, 0.758], ["O", 0.3502, 0.6352, 0.955], ["O", 0.0251, 0.0093, 0.6349], ["O", 0.3141, 0.2232, 0.7516], ["O", 0.3058, 0.6402, 0.6436], ["O", 0.1753, 0.548, 0.8226], ["O", 0.6942, 0.9128, 0.8552], ["O", 0.8299, 0.8013, 0.8292], ["Zr", 0.4996, 0.1847, 0.6623], ["O", 0.0174, 0.8605, 0.7793], ["Si", 0.4154, 0.3426, 0.9441], ["O", 0.3147, 0.1625, 0.6372], ["O", 0.6618, 0.1597, 0.8448], ["Si", 0.7813, 0.3141, 0.8385], ["Si", 0.1128, 0.109, 0.8867], ["O", 0.1681, 0.0932, 0.8219], ["Zr", 0.2577, 0.7742, 0.6701], ["O", 0.8644, 0.684, 0.6378], ["Si", 0.5432, 0.9268, 0.7141], ["Zr", 0.304, 0.4714, 0.7911], ["Zr", 0.3023, 0.4732, 0.6626], ["Si", 0.8934, 0.6785, 0.6706], ["O", 0.8101, 0.3685, 0.8052], ["O", 0.4624, 0.8552, 0.6838], ["O", 0.9406, 0.3365, 0.8429], ["Zr", 0.1971, 0.448, 0.9321], ["O", 0.315, 0.9854, 0.6791], ["O", 0.0294, 0.6027, 0.8765], ["O", 0.5202, 0.0304, 0.6388], ["O", 0.7024, 0.9926, 0.7027], ["O", 0.1826, 0.6881, 0.7126], ["O", 0.2939, 0.5339, 0.8828], ["Si", 0.8942, 0.8246, 0.8933], ["Zr", 0.6343, 0.1762, 0.9336], ["O", 0.6884, 0.2208, 0.6826], ["O", 0.3502, 0.4647, 0.7031], ["Zr", 0.8443, 0.0406, 0.933], ["O", 0.6636, 0.8524, 0.8], ["O", 0.5111, 0.0493, 0.9609], ["Zr", 0.8999, 0.3672, 0.666], ["O", 0.8304, 0.6736, 0.8783], ["O", 0.1315, 0.2294, 0.8634], ["O", 0.4967, 0.8144, 0.739], ["O", 0.7244, 0.7433, 0.743], ["O", 0.7696, 0.4232, 0.8607], ["Si", 0.7735, 0.6579, 0.7236], ["O", 0.0371, 0.389, 0.9066], ["Si", 0.0033, 0.8289, 0.9512], ["O", 0.9596, 0.9411, 0.9632], ["O", 0.4706, 0.3288, 0.8705], ["O", 0.5613, 0.6001, 0.9026], ["Si", 0.6857, 0.8037, 0.8315]]}, "structure_after_r2scan": {"lattice_angstrom": [[9.567, 5.524, 0.0], [-9.567, 5.524, 0.0], [0.0, 0.0, 46.853]], "sites_fractional": [["Ga", 0.0052, 0.5002, 0.5974], ["Ga", 0.1702, 0.8312, 0.598], ["Ga", 0.0021, 0.9984, 0.597], ["Ga", 0.1681, 0.3293, 0.5985], ["Ga", 0.3326, 0.667, 0.6013], ["Ga", 0.3371, 0.1675, 0.5974], ["Ga", 0.5045, 0.5002, 0.5999], ["Ga", 0.669, 0.8333, 0.5996], ["Ga", 0.5026, 0.0022, 0.5997], ["Ga", 0.6697, 0.3336, 0.5995], ["Ga", 0.8389, 0.6676, 0.6], ["Ga", 0.8361, 0.1669, 0.5991], ["N", 0.1709, 0.6647, 0.5841], ["N", 0.3377, 0.0021, 0.585], ["N", 0.1714, 0.1679, 0.5841], ["N", 0.3344, 0.4999, 0.5869], ["N", 0.4993, 0.8325, 0.5866], ["N", 0.5033, 0.3346, 0.5854], ["N", 0.6703, 0.667, 0.5863], ["N", 0.8352, 1.0, 0.5851], ["N", 0.6695, 0.167, 0.5852], ["N", 0.8356, 0.4995, 0.5855], ["N", 0.0035, 0.8324, 0.5848], ["N", 0.0036, 0.3293, 0.585], ["Ga", 0.1679, 0.6664, 0.5432], ["Ga", 0.3343, 0.0003, 0.5435], ["Ga", 0.1675, 0.1672, 0.5429], ["Ga", 0.3335, 0.5006, 0.5443], ["Ga", 0.4994, 0.8331, 0.5444], ["Ga", 0.5008, 0.334, 0.5437], ["Ga", 0.6675, 0.6669, 0.5442], ["Ga", 0.8332, 0.0002, 0.5436], ["Ga", 0.6669, 0.1667, 0.5438], ["Ga", 0.8334, 0.5001, 0.5439], ["Ga", 0.0003, 0.8326, 0.5434], ["Ga", 0.0004, 0.3323, 0.5434], ["N", 0.0, 0.5, 0.5298], ["N", 0.1667, 0.8333, 0.5298], ["N", 0.0, 0.0, 0.5298], ["N", 0.1667, 0.3333, 0.5298], ["N", 0.3333, 0.6667, 0.5298], ["N", 0.3333, 0.1667, 0.5298], ["N", 0.5, 0.5, 0.5298], ["N", 0.6667, 0.8333, 0.5298], ["N", 0.5, 0.0, 0.5298], ["N", 0.6667, 0.3333, 0.5298], ["N", 0.8333, 0.6667, 0.5298], ["N", 0.8333, 0.1667, 0.5298], ["Ga", 0.0, 0.5, 0.488], ["Ga", 0.1667, 0.8333, 0.488], ["Ga", 0.0, 0.0, 0.488], ["Ga", 0.1667, 0.3333, 0.488], ["Ga", 0.3333, 0.6667, 0.488], ["Ga", 0.3333, 0.1667, 0.488], ["Ga", 0.5, 0.5, 0.488], ["Ga", 0.6667, 0.8333, 0.488], ["Ga", 0.5, 0.0, 0.488], ["Ga", 0.6667, 0.3333, 0.488], ["Ga", 0.8333, 0.6667, 0.488], ["Ga", 0.8333, 0.1667, 0.488], ["N", 0.1667, 0.6667, 0.4743], ["N", 0.3333, 1.0, 0.4743], ["N", 0.1667, 0.1667, 0.4743], ["N", 0.3333, 0.5, 0.4743], ["N", 0.5, 0.8333, 0.4743], ["N", 0.5, 0.3333, 0.4743], ["N", 0.6667, 0.6667, 0.4743], ["N", 0.8333, 1.0, 0.4743], ["N", 0.6667, 0.1667, 0.4743], ["N", 0.8333, 0.5, 0.4743], ["N", 0.0, 0.8333, 0.4743], ["N", 1.0, 0.3333, 0.4743], ["Ga", 0.1667, 0.6667, 0.4325], ["Ga", 0.3333, 1.0, 0.4325], ["Ga", 0.1667, 0.1667, 0.4325], ["Ga", 0.3333, 0.5, 0.4325], ["Ga", 0.5, 0.8333, 0.4325], ["Ga", 0.5, 0.3333, 0.4325], ["Ga", 0.6667, 0.6667, 0.4325], ["Ga", 0.8333, 1.0, 0.4325], ["Ga", 0.6667, 0.1667, 0.4325], ["Ga", 0.8333, 0.5, 0.4325], ["Ga", 0.0, 0.8333, 0.4325], ["Ga", 1.0, 0.3333, 0.4325], ["N", 0.0, 0.5, 0.4189], ["N", 0.1667, 0.8333, 0.4189], ["N", 0.0, 0.0, 0.4189], ["N", 0.1667, 0.3333, 0.4189], ["N", 0.3333, 0.6667, 0.4189], ["N", 0.3333, 0.1667, 0.4189], ["N", 0.5, 0.5, 0.4189], ["N", 0.6667, 0.8333, 0.4189], ["N", 0.5, 0.0, 0.4189], ["N", 0.6667, 0.3333, 0.4189], ["N", 0.8333, 0.6667, 0.4189], ["N", 0.8333, 0.1667, 0.4189], ["Ga", 0.0, 0.5, 0.3771], ["Ga", 0.1667, 0.8333, 0.3771], ["Ga", 0.0, 0.0, 0.3771], ["Ga", 0.1667, 0.3333, 0.3771], ["Ga", 0.3333, 0.6667, 0.3771], ["Ga", 0.3333, 0.1667, 0.3771], ["Ga", 0.5, 0.5, 0.3771], ["Ga", 0.6667, 0.8333, 0.3771], ["Ga", 0.5, 0.0, 0.3771], ["Ga", 0.6667, 0.3333, 0.3771], ["Ga", 0.8333, 0.6667, 0.3771], ["Ga", 0.8333, 0.1667, 0.3771], ["N", 0.1667, 0.6667, 0.3635], ["N", 0.3333, 1.0, 0.3635], ["N", 0.1667, 0.1667, 0.3635], ["N", 0.3333, 0.5, 0.3635], ["N", 0.5, 0.8333, 0.3635], ["N", 0.5, 0.3333, 0.3635], ["N", 0.6667, 0.6667, 0.3635], ["N", 0.8333, 1.0, 0.3635], ["N", 0.6667, 0.1667, 0.3635], ["N", 0.8333, 0.5, 0.3635], ["N", 0.0, 0.8333, 0.3635], ["N", 1.0, 0.3333, 0.3635], ["H", 0.3333, 1.0, 0.3417], ["H", 0.1667, 0.1667, 0.3417], ["H", 0.3333, 0.5, 0.3417], ["H", 0.5, 0.8333, 0.3417], ["H", 0.6667, 0.6667, 0.3417], ["H", 0.6667, 0.1667, 0.3417], ["H", 0.8333, 0.5, 0.3417], ["H", 0.0, 0.8333, 0.3417], ["H", 1.0, 0.3333, 0.3417], ["Ga", 0.0041, 0.5016, 0.0004], ["Ga", 0.168, 0.8359, 0.0008], ["Ga", 0.9964, 0.9974, 0.0014], ["Ga", 0.1614, 0.3289, 0.001], ["Ga", 0.3352, 0.6628, 0.9952], ["Ga", 0.3319, 0.1708, 0.0006], ["Ga", 0.501, 0.4996, 0.9994], ["Ga", 0.6676, 0.8407, 0.9972], ["Ga", 0.4993, 0.0058, 0.9987], ["Ga", 0.6704, 0.3366, 0.0015], ["Ga", 0.8337, 0.6678, 0.0029], ["Ga", 0.8314, 0.1716, 0.9991], ["N", 0.173, 0.6688, 0.012], ["N", 0.3331, 0.0038, 0.0134], ["N", 0.1615, 0.1633, 0.0145], ["N", 0.3333, 0.4989, 0.0126], ["N", 0.4969, 0.8341, 0.0109], ["N", 0.5041, 0.336, 0.0141], ["N", 0.6667, 0.6716, 0.0122], ["N", 0.8315, 0.0035, 0.0131], ["N", 0.6655, 0.1687, 0.0141], ["N", 0.8367, 0.503, 0.0145], ["N", 0.9992, 0.8326, 0.0153], ["N", 0.996, 0.3344, 0.0146], ["Ga", 0.1685, 0.6669, 0.0545], ["Ga", 0.3339, 0.0009, 0.0551], ["Ga", 0.1658, 0.1662, 0.0557], ["Ga", 0.3333, 0.5005, 0.0546], ["Ga", 0.4989, 0.833, 0.0539], ["Ga", 0.5006, 0.3338, 0.0555], ["Ga", 0.6661, 0.6678, 0.0549], ["Ga", 0.8327, 0.0006, 0.0549], ["Ga", 0.6666, 0.1666, 0.0554], ["Ga", 0.834, 0.5, 0.056], ["Ga", 0.0004, 0.8337, 0.0563], ["Ga", 0.9987, 0.3329, 0.0556], ["N", 0.0, 0.5, 0.0691], ["N", 0.1667, 0.8333, 0.0691], ["N", 0.0, 0.0, 0.0691], ["N", 0.1667, 0.3333, 0.0691], ["N", 0.3333, 0.6667, 0.0691], ["N", 0.3333, 0.1667, 0.0691], ["N", 0.5, 0.5, 0.0691], ["N", 0.6667, 0.8333, 0.0691], ["N", 0.5, 0.0, 0.0691], ["N", 0.6667, 0.3333, 0.0691], ["N", 0.8333, 0.6667, 0.0691], ["N", 0.8333, 0.1667, 0.0691], ["Ga", 0.0, 0.5, 0.1109], ["Ga", 0.1667, 0.8333, 0.1109], ["Ga", 0.0, 0.0, 0.1109], ["Ga", 0.1667, 0.3333, 0.1109], ["Ga", 0.3333, 0.6667, 0.1109], ["Ga", 0.3333, 0.1667, 0.1109], ["Ga", 0.5, 0.5, 0.1109], ["Ga", 0.6667, 0.8333, 0.1109], ["Ga", 0.5, 0.0, 0.1109], ["Ga", 0.6667, 0.3333, 0.1109], ["Ga", 0.8333, 0.6667, 0.1109], ["Ga", 0.8333, 0.1667, 0.1109], ["N", 0.1667, 0.6667, 0.1245], ["N", 0.3333, 1.0, 0.1245], ["N", 0.1667, 0.1667, 0.1245], ["N", 0.3333, 0.5, 0.1245], ["N", 0.5, 0.8333, 0.1245], ["N", 0.5, 0.3333, 0.1245], ["N", 0.6667, 0.6667, 0.1245], ["N", 0.8333, 1.0, 0.1245], ["N", 0.6667, 0.1667, 0.1245], ["N", 0.8333, 0.5, 0.1245], ["N", 0.0, 0.8333, 0.1245], ["N", 1.0, 0.3333, 0.1245], ["Ga", 0.1667, 0.6667, 0.1663], ["Ga", 0.3333, 1.0, 0.1663], ["Ga", 0.1667, 0.1667, 0.1663], ["Ga", 0.3333, 0.5, 0.1663], ["Ga", 0.5, 0.8333, 0.1663], ["Ga", 0.5, 0.3333, 0.1663], ["Ga", 0.6667, 0.6667, 0.1663], ["Ga", 0.8333, 1.0, 0.1663], ["Ga", 0.6667, 0.1667, 0.1663], ["Ga", 0.8333, 0.5, 0.1663], ["Ga", 0.0, 0.8333, 0.1663], ["Ga", 1.0, 0.3333, 0.1663], ["N", 0.0, 0.5, 0.18], ["N", 0.1667, 0.8333, 0.18], ["N", 0.0, 0.0, 0.18], ["N", 0.1667, 0.3333, 0.18], ["N", 0.3333, 0.6667, 0.18], ["N", 0.3333, 0.1667, 0.18], ["N", 0.5, 0.5, 0.18], ["N", 0.6667, 0.8333, 0.18], ["N", 0.5, 0.0, 0.18], ["N", 0.6667, 0.3333, 0.18], ["N", 0.8333, 0.6667, 0.18], ["N", 0.8333, 0.1667, 0.18], ["Ga", 0.0, 0.5, 0.2217], ["Ga", 0.1667, 0.8333, 0.2217], ["Ga", 0.0, 0.0, 0.2217], ["Ga", 0.1667, 0.3333, 0.2217], ["Ga", 0.3333, 0.6667, 0.2217], ["Ga", 0.3333, 0.1667, 0.2217], ["Ga", 0.5, 0.5, 0.2217], ["Ga", 0.6667, 0.8333, 0.2217], ["Ga", 0.5, 0.0, 0.2217], ["Ga", 0.6667, 0.3333, 0.2217], ["Ga", 0.8333, 0.6667, 0.2217], ["Ga", 0.8333, 0.1667, 0.2217], ["N", 0.1667, 0.6667, 0.2354], ["N", 0.3333, 1.0, 0.2354], ["N", 0.1667, 0.1667, 0.2354], ["N", 0.3333, 0.5, 0.2354], ["N", 0.5, 0.8333, 0.2354], ["N", 0.5, 0.3333, 0.2354], ["N", 0.6667, 0.6667, 0.2354], ["N", 0.8333, 1.0, 0.2354], ["N", 0.6667, 0.1667, 0.2354], ["N", 0.8333, 0.5, 0.2354], ["N", 0.0, 0.8333, 0.2354], ["N", 1.0, 0.3333, 0.2354], ["H", 0.3333, 1.0, 0.2572], ["H", 0.1667, 0.1667, 0.2572], ["H", 0.3333, 0.5, 0.2572], ["H", 0.5, 0.8333, 0.2572], ["H", 0.6667, 0.6667, 0.2572], ["H", 0.6667, 0.1667, 0.2572], ["H", 0.8333, 0.5, 0.2572], ["H", 0.0, 0.8333, 0.2572], ["H", 1.0, 0.3333, 0.2572], ["Si", 0.1518, 0.2399, 0.8272], ["Zr", 0.2669, 0.7607, 0.8087], ["O", 0.8329, 0.4969, 0.9151], ["O", 0.0517, 0.8144, 0.6793], ["O", 0.4851, 0.49, 0.639], ["O", 0.3211, 0.2214, 0.9645], ["O", 0.8684, 0.6621, 0.961], ["O", 0.0677, 0.6093, 0.773], ["O", 0.1126, 0.3215, 0.964], ["O", 0.5486, 0.0542, 0.7312], ["O", 0.715, 0.3707, 0.9612], ["Zr", 0.5275, 0.7231, 0.9265], ["O", 0.4461, 0.5029, 0.7655], ["Zr", 0.9722, 0.4107, 0.7924], ["O", 0.6559, 0.3232, 0.6388], ["O", 0.6656, 0.859, 0.9577], ["Zr", 0.5413, 0.9737, 0.8682], ["O", 0.8294, 0.1748, 0.6389], ["O", 0.1593, 0.0989, 0.6835], ["O", 0.4923, 0.2921, 0.9228], ["O", 0.093, 0.781, 0.8144], ["O", 0.9964, 0.8265, 0.9167], ["Si", 0.1657, 0.9599, 0.6937], ["O", 0.6743, 0.8579, 0.638], ["O", 0.2446, 0.1217, 0.8929], ["Zr", 0.683, 0.2817, 0.7288], ["O", 0.3812, 0.862, 0.8414], ["Si", 0.8568, 0.5098, 0.9488], ["O", 0.1687, 0.9395, 0.728], ["O", 0.4835, 0.1088, 0.8942], ["O", 0.7745, 0.855, 0.9084], ["Zr", 0.0037, 0.8933, 0.8214], ["Zr", 0.4388, 0.5024, 0.8657], ["O", 0.2053, 0.8135, 0.6344], ["O", 0.8668, 0.3628, 0.7499], ["Zr", 0.3742, 0.074, 0.7478], ["O", 0.4754, 0.2355, 0.7046], ["O", 0.3114, 0.3794, 0.9219], ["Si", 0.4159, 0.2104, 0.8918], ["Zr", 0.0861, 0.4618, 0.8658], ["O", 0.9327, 0.6618, 0.7338], ["O", 0.7103, 0.0925, 0.9084], ["O", 0.0726, 0.2834, 0.8031], ["O", 0.5355, 0.6433, 0.8351], ["O", 0.4845, 0.8351, 0.9031], ["O", 0.9959, 0.9542, 0.8715], ["Si", 0.8625, 0.5481, 0.8814], ["O", 0.2895, 0.9059, 0.7746], ["O", 0.9953, 0.5115, 0.9604], ["O", 0.3052, 0.3819, 0.8259], ["O", 0.5135, 0.4951, 0.9601], ["Zr", 0.0591, 0.5073, 0.727], ["O", 0.1877, 0.2995, 0.6423], ["Si", 0.1712, 0.1432, 0.65], ["O", 0.1431, 0.4382, 0.757], ["Zr", 0.4463, 0.3743, 0.7319], ["Zr", 0.5725, 0.7242, 0.7669], ["O", 0.0183, 0.4798, 0.6351], ["O", 0.6722, 0.4679, 0.7251], ["O", 0.0045, 0.3745, 0.6949], ["Zr", 0.683, 0.0029, 0.6614], ["O", 0.3777, 0.6821, 0.7875], ["O", 0.8001, 0.1619, 0.9603], ["O", 0.8867, 0.5367, 0.6813], ["Zr", 0.0697, 0.7942, 0.7634], ["O", 0.1428, 0.8492, 0.9627], ["O", 0.7877, 0.6981, 0.6926], ["O", 0.0156, 0.1241, 0.9127], ["O", 0.5447, 0.2517, 0.759], ["O", 0.339, 0.6329, 0.9548], ["O", 0.0346, 0.0238, 0.635], ["O", 0.2967, 0.2039, 0.7484], ["O", 0.3351, 0.6522, 0.6426], ["O", 0.1565, 0.5441, 0.8196], ["O", 0.6667, 0.909, 0.854], ["O", 0.8075, 0.7941, 0.8326], ["Zr", 0.5043, 0.179, 0.6647], ["O", 0.9739, 0.8823, 0.7801], ["Si", 0.4086, 0.3499, 0.9434], ["O", 0.3246, 0.1646, 0.6384], ["O", 0.6406, 0.1545, 0.8448], ["Si", 0.7635, 0.3092, 0.8388], ["Si", 0.0974, 0.114, 0.8854], ["O", 0.1481, 0.0967, 0.8213], ["Zr", 0.2861, 0.7866, 0.6684], ["O", 0.8598, 0.6793, 0.6382], ["Si", 0.574, 0.9346, 0.7159], ["Zr", 0.2792, 0.4745, 0.7889], ["Zr", 0.3431, 0.488, 0.6617], ["Si", 0.8949, 0.6824, 0.671], ["O", 0.7849, 0.3716, 0.8063], ["O", 0.4878, 0.8801, 0.6856], ["O", 0.9203, 0.3263, 0.8408], ["Zr", 0.178, 0.4465, 0.9327], ["O", 0.3168, 0.9839, 0.6826], ["O", 0.0214, 0.5987, 0.8725], ["O", 0.5181, 0.0235, 0.6399], ["O", 0.7294, 0.9946, 0.7031], ["O", 0.1971, 0.6648, 0.7022], ["O", 0.2805, 0.5301, 0.8793], ["Si", 0.8864, 0.8237, 0.8929], ["Zr", 0.6206, 0.1777, 0.9326], ["O", 0.6883, 0.2127, 0.6859], ["O", 0.3815, 0.4537, 0.7005], ["Zr", 0.8278, 0.0385, 0.9318], ["O", 0.6634, 0.8547, 0.7985], ["O", 0.5041, 0.0533, 0.9608], ["Zr", 0.8806, 0.3673, 0.6634], ["O", 0.8273, 0.673, 0.8782], ["O", 0.1073, 0.2304, 0.8616], ["O", 0.5158, 0.8062, 0.7373], ["O", 0.7181, 0.7052, 0.7461], ["O", 0.7557, 0.4149, 0.8626], ["Si", 0.7801, 0.6372, 0.7246], ["O", 0.0263, 0.3909, 0.9051], ["Si", 0.0005, 0.8311, 0.9506], ["O", 0.9554, 0.9412, 0.9629], ["O", 0.4568, 0.3275, 0.8682], ["O", 0.5489, 0.6014, 0.8992], ["Si", 0.6666, 0.8022, 0.8307]]}, "definitions": "The barrier for holes is the channel's valence edge less the insulator's, and that for electrons is the insulator's conduction edge less the channel's. By our own rule, the glass's valence edge passes over one filled level for every 20 anions, which in oxides usually puts it 0.2 to 0.7 eV under the highest, and with nitrogen can put it further. Its conduction edge passes over up to as many empty levels that are spread over fewer than ten atoms.", "notes_on_the_results": {"known_limit": "Against 12 measured cases on GaN and SiC, ten of this method's conduction edges were within about 0.8 eV, as often high as low. MgO's was about 3 eV too low, and that of an oxide of Al and Ti 1.5 eV too high. So a change in the barrier for electrons between insulators was no better than predicting none. "}, "run_times": ["r²SCAN and HSE06 on the channel's crystal (4 atoms): 11 s on 16 vCPUs (Intel Xeon).", "melt, quench and vibrations of the glass with PET-MAD, 6 runs (105 atoms): 1,181 to 1,304 s each on 4 vCPUs (Intel Xeon).", "r²SCAN relaxation of the glass in the DFT code, 6 runs (105 atoms): 92 to 478 s each on 16 vCPUs (AMD EPYC, Intel Xeon).", "levels of the glass in the DFT code, once with HSE06 and twice with dielectric-dependent PBE0, 6 runs (105 atoms): 206 to 408 s each on 16 vCPUs (AMD EPYC, Intel Xeon).", "melt and quench of the insulator on the channel with PET-MAD, 10 runs (288 atoms): 1,072 to 1,802 s each on 16 vCPUs (AMD EPYC).", "r²SCAN relaxation of the stack in the DFT code, 10 runs (378 atoms): 328 to 845 s each on 16 vCPUs (AMD EPYC, Intel Xeon)."]}